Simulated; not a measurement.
{"material": "amorphous Si₆₉Al₁₃Zr₁₂B₆ oxynitride with 39% N", "family": "silicate glasses and oxynitrides", "design": {"base": "Si", "second": "Zr", "second_percent": 12, "third": "Al", "third_percent": 13, "fourth": "B", "fourth_percent": 6, "nitrogen": 39}, "nominal_atomic_percent": {"Al": 5.01, "B": 2.31, "N": 23.97, "O": 37.49, "Si": 26.6, "Zr": 4.63}, "method": "One cell of this glass, which learned potentials quenched from the melt and DFT then relaxed. One cell's values scatter about the glass's. Springs kept the hot anions from pairing. So fast a quench leaves more disorder than a real glass has, and the composition may really crystallise or unmix. VASP then calculated the cells in r²SCAN+rVV10 at one k-point, without spin. A cell counts as relaxed if no force is over 0.15 eV/Å. A learned potential proposes how the ions follow a strain or a field, and directions in which it slides are pinned. That can leave one cell's modulus a fifth too high. The moduli are Voigt's averages, an upper bound. Neighbours are counted within 1.32 times the cation's usual distance to its three nearest anions, and their means are over the cations. The mean bond length averages each kind of bond's median. The formation energy is from the elements' crystals and molecules, whose runs had their own cutoff and k-meshes, with no correction. The electrons' responses are plain r²SCAN's. The spectrum is of independent electrons on a finer mesh, with the empty bands raised by HSE06's shift. Tauc's line is fitted where α is 30,000 to 200,000 per cm, and no gap is given where it ends well below the cells' lowest transitions. The index is at 633 nm, from ε∞ in a finite field, with that spectrum's dispersion.", "check_against_measurements": {"summary": "Against measurements on dense films and bulk glasses of oxides and oxynitrides, this method's mean error, and its root-mean-square error in a change, were: density 1% low and 5% (45 cases); Young's modulus 18% low and 21% (29 cases); index 1% high and 3% (34 cases); dielectric constant κ 3% low and 37% (76 cases); Tauc gap 13% low and 23% (31 cases, and 1 with no value). Over amorphous materials of all sorts, they were 1% high and 2% for 50 bond lengths, and 1% high and 13% for 53 coordination numbers. No formation energy or thermal conductivity was compared.", "properties": {"density": {"bar": "met", "least_change_taken_as_resolved": "12%"}, "Young's modulus": {"bar": "missed, with an error in a change of 21% (23% among films), against a bar of 11% and 64% for predicting no change", "least_change_taken_as_resolved": "26%"}, "refractive index": {"bar": "missed, with an error in a change of 4.1% among films, against a bar of 3.5% and 19% for predicting no change", "least_change_taken_as_resolved": "7%"}, "dielectric constant κ": {"bar": "missed, with an error in a change of 37% (45% among films), against a bar of 15% and 90% for predicting no change", "least_change_taken_as_resolved": "45%"}, "Tauc gap": {"bar": "missed, with an error in a change of 23%, against a bar of 9% and 39% for predicting no change", "least_change_taken_as_resolved": "26%"}, "mean bond length": {"bar": "missed, with an error in a change of 2.7% among films, against a bar of 2% and 22% for predicting no change", "least_change_taken_as_resolved": "4%"}, "mean coordination number": {"bar": "missed, with an error in a change of 13% (15% among films), against a bar of 10% and 69% for predicting no change", "least_change_taken_as_resolved": "17%"}}}, "atoms_in_the_cell": {"Al": 5, "B": 2, "N": 23, "O": 36, "Si": 25, "Zr": 5}, "density_g_per_cm3": 3.166, "youngs_modulus_gpa": 136.084, "mean_coordination": 4.243, "mean_bond_length_angstrom": 1.778, "formation_energy_ev_per_atom": -2.223, "bulk_modulus_gpa": 90.126, "shear_modulus_gpa": 54.506, "failures": [], "structure_from_the_learned_potential": {"cubic_cell_side_angstrom": 10.54, "positions_angstrom": {"Al": [[9.535, 9.229, 1.895], [0.904, 6.775, 7.913], [3.1, 5.605, 3.982], [4.975, 4.984, 0.961], [9.915, 3.156, 10.349]], "B": [[10.408, 5.489, 10.164], [3.718, 1.279, 5.016]], "N": [[0.288, 2.515, 7.079], [5.069, 2.078, 8.35], [9.998, 6.593, 9.116], [5.776, 4.686, 9.664], [3.209, 8.943, 2.232], [8.469, 0.788, 6.941], [8.066, 8.972, 3.057], [8.843, 3.799, 7.863], [3.642, 10.194, 7.997], [2.184, 7.919, 7.465], [7.78, 9.215, 5.689], [7.276, 1.14, 4.254], [9.002, 0.547, 1.933], [6.297, 10.068, 9.237], [2.831, 8.9, 9.994], [6.665, 5.34, 1.742], [8.976, 4.71, 0.204], [1.938, 6.605, 3.023], [1.284, 5.186, 7.082], [8.278, 3.121, 2.512], [9.058, 9.13, 0.106], [0.57, 4.223, 9.527], [4.373, 3.124, 0.608]], "O": [[2.418, 1.206, 5.481], [7.36, 5.835, 7.252], [9.256, 7.066, 4.853], [6.459, 4.203, 4.212], [4.922, 7.769, 8.483], [5.809, 0.256, 6.586], [2.689, 4.048, 4.95], [7.399, 7.506, 9.463], [2.207, 1.261, 10.04], [4.576, 2.198, 5.539], [2.268, 4.294, 1.814], [6.534, 0.322, 1.65], [0.114, 2.535, 1.281], [9.242, 1.73, 9.41], [10.34, 1.911, 3.901], [0.35, 4.675, 4.393], [9.228, 8.802, 7.984], [1.046, 10.343, 8.256], [3.384, 6.469, 0.747], [9.075, 5.671, 2.782], [0.504, 8.803, 2.486], [0.632, 6.105, 0.65], [4.155, 0.417, 4.027], [2.101, 1.074, 2.592], [4.556, 5.507, 2.979], [5.29, 8.183, 0.475], [3.934, 4.183, 7.238], [4.141, 0.723, 1.322], [6.494, 2.064, 0.016], [2.156, 8.892, 4.611], [6.54, 3.406, 6.597], [10.484, 9.748, 5.867], [8.637, 4.525, 5.262], [5.602, 2.46, 2.73], [6.702, 6.876, 4.204], [3.475, 6.257, 5.574]], "Si": [[1.935, 5.842, 1.532], [7.924, 7.999, 4.445], [5.357, 3.059, 9.732], [3.661, 8.191, 0.762], [9.545, 5.526, 4.328], [2.306, 10.436, 9.226], [7.795, 4.444, 6.611], [9.116, 9.702, 6.667], [9.628, 2.027, 2.469], [3.441, 8.454, 8.407], [9.275, 2.066, 7.715], [2.85, 5.01, 6.348], [7.21, 0.321, 5.785], [0.29, 4.045, 7.881], [6.942, 2.771, 3.573], [9.072, 8.033, 9.385], [5.236, 0.354, 8.113], [5.987, 8.422, 9.552], [8.247, 4.717, 1.759], [7.62, 0.055, 2.895], [3.374, 0.048, 2.634], [4.993, 3.001, 6.885], [5.456, 1.71, 1.325], [6.153, 5.588, 3.364], [1.857, 8.28, 3.158]], "Zr": [[0.967, 2.86, 5.124], [1.838, 9.775, 6.362], [2.397, 2.381, 1.101], [7.57, 5.397, 9.207], [7.949, 0.326, 10.423]]}}, "structure_relaxed_by_dft": {"cubic_cell_side_angstrom": 10.51, "positions_angstrom": {"Al": [[9.495, 9.203, 1.879], [0.881, 6.766, 7.866], [3.069, 5.56, 3.946], [4.965, 4.993, 0.962], [9.902, 3.137, 10.329]], "B": [[10.383, 5.454, 10.124], [3.757, 1.268, 5.006]], "N": [[0.325, 2.476, 7.056], [5.038, 2.075, 8.324], [9.959, 6.556, 9.081], [5.77, 4.69, 9.63], [3.201, 8.918, 2.234], [8.433, 0.776, 6.932], [8.031, 8.931, 3.039], [8.867, 3.798, 7.809], [3.609, 10.165, 7.993], [2.17, 7.9, 7.421], [7.751, 9.186, 5.67], [7.239, 1.135, 4.247], [8.961, 0.539, 1.925], [6.278, 10.039, 9.211], [2.795, 8.865, 9.971], [6.651, 5.335, 1.752], [8.949, 4.679, 0.195], [1.902, 6.591, 3.022], [1.299, 5.166, 7.064], [8.234, 3.111, 2.51], [9.034, 9.121, 0.084], [0.596, 4.192, 9.503], [4.346, 3.138, 0.602]], "O": [[2.461, 1.194, 5.489], [7.346, 5.824, 7.208], [9.243, 7.046, 4.839], [6.408, 4.196, 4.227], [4.899, 7.744, 8.46], [5.77, 0.24, 6.569], [2.71, 4.019, 4.93], [7.376, 7.483, 9.448], [2.179, 1.265, 10.024], [4.604, 2.21, 5.505], [2.246, 4.284, 1.863], [6.495, 0.331, 1.651], [0.111, 2.524, 1.299], [9.213, 1.733, 9.383], [10.281, 1.894, 3.912], [0.383, 4.657, 4.399], [9.224, 8.718, 7.918], [0.998, 10.313, 8.246], [3.363, 6.442, 0.745], [9.09, 5.649, 2.754], [0.507, 8.804, 2.46], [0.622, 6.086, 0.641], [4.188, 0.393, 4.025], [2.119, 1.107, 2.656], [4.53, 5.495, 2.951], [5.269, 8.145, 0.483], [3.968, 4.205, 7.205], [4.107, 0.731, 1.313], [6.467, 2.07, 0.011], [2.15, 8.889, 4.598], [6.567, 3.369, 6.603], [10.447, 9.743, 5.821], [8.613, 4.514, 5.21], [5.555, 2.472, 2.725], [6.673, 6.856, 4.209], [3.458, 6.251, 5.521]], "Si": [[1.912, 5.829, 1.535], [7.899, 7.969, 4.433], [5.324, 3.073, 9.697], [3.636, 8.165, 0.764], [9.55, 5.511, 4.302], [2.27, 10.403, 9.213], [7.802, 4.431, 6.574], [9.088, 9.665, 6.637], [9.579, 2.016, 2.472], [3.413, 8.42, 8.381], [9.273, 2.049, 7.683], [2.858, 5.009, 6.324], [7.173, 0.314, 5.774], [0.321, 4.008, 7.855], [6.895, 2.767, 3.574], [9.055, 8.008, 9.35], [5.199, 0.352, 8.098], [5.964, 8.396, 9.531], [8.225, 4.705, 1.749], [7.582, 0.046, 2.893], [3.374, 0.047, 2.647], [5.005, 2.999, 6.863], [5.422, 1.722, 1.318], [6.122, 5.576, 3.364], [1.842, 8.261, 3.154]], "Zr": [[0.996, 2.817, 5.097], [1.823, 9.764, 6.346], [2.38, 2.383, 1.121], [7.565, 5.391, 9.162], [7.919, 0.346, 10.4]]}}, "run_times": ["melt and quench on the learned potential PET-MAD-S 1.6 (with VASP's single points, to correct its pressure), 6 runs (96 to 104 atoms): 5,378 to 7,212 s each on 4 vCPUs (AMD EPYC).", "r²SCAN+rVV10 relaxation in VASP, 6 runs (96 to 104 atoms): 234 to 407 s each on 16 vCPUs (AMD EPYC, Intel Xeon).", "r²SCAN response to a field in VASP, 4 runs (96 to 104 atoms): 1,130 to 2,031 s each on 16 vCPUs (AMD EPYC, Intel Xeon).", "r²SCAN+rVV10 force constants in VASP, 4 runs (96 to 104 atoms): 490 to 779 s each on 16 vCPUs (AMD EPYC, Intel Xeon).", "r²SCAN+rVV10 elastic constants in VASP, 6 runs (96 to 104 atoms): 561 to 975 s each on 16 vCPUs (AMD EPYC, Intel Xeon).", "HSE06 levels in VASP, 4 runs (96 to 104 atoms): 82 to 185 s each on 16 vCPUs (AMD EPYC, Intel Xeon).", "r²SCAN optical spectrum in VASP, 4 runs (96 to 104 atoms): 423 to 619 s each on 16 vCPUs (AMD EPYC, Intel Xeon)."]}